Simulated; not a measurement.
{"formula": "C8H6Br2O", "space_group": "P2_12_12_1", "property": "orbital make-up of the electronic states", "method": {"name": "r²SCAN+rVV10, with Löwdin's projections of the states", "program": "our DFT code", "known_error": "In our tests on 61 crystals, our DFT code and VASP agreed within 0.05 eV on a centre and 1 point on a share nine times in ten, but another choice of orbitals often changes a share by 10 to 60% of itself, and typically moves a centre by 0.1 eV, or by 0.3 for an early metal's d and 0.7 for a metal's p."}, "notes": ["Our DFT code projects the states on free atoms' orbitals, made orthogonal by Löwdin's method, and our own script averages over energy, so counts and shares are approximate.", "A shell's centre is the mean energy of the middle 80% of its filled states, over all its element's atoms, and its marks are the means around their 10% and 90% points. Its count includes its share of the bonds, so a formally empty shell has one too.", "What a shell has below the lowest energy that is counted, as in the 2s bands of N, O and F, is left out, so its count can be short.", "Energies are from the valence-band top, and states are counted down to −12 eV. A shell may have gaps between its marks, so its centre is a mean and needn't be a level. Weight in a distant band can pull a mark far out, and the centre too.", "The shares of the highest filled and the lowest empty state are means over any states that are degenerate with them. Those within 0.3 eV can differ, since a flatter band nearby can outweigh that state.", "The rest of the states lies in shells that aren't named, such as most elements' outer s, or in no orbital, as between the atoms.", "These states are calculated without spin–orbit coupling, which would split Br 4p.", "The remaining notes are on the crystal's structure and ground state.", "In a crystal of molecules, the gap in r²SCAN+rVV10 was typically 35 to 45% narrower than by G₀W₀ in our tests."], "values": {"filled_shells": {"C 2p": {"electrons_per_atom": 2.7, "centre_eV": -4.41, "lower_mark_eV": -8.7, "upper_mark_eV": -0.6}, "H 1s": {"electrons_per_atom": 0.7, "centre_eV": -5.29, "lower_mark_eV": -9.2, "upper_mark_eV": -2.6}, "O 2p": {"electrons_per_atom": 4.6, "centre_eV": -3.0, "lower_mark_eV": -6.6, "upper_mark_eV": -0.2}, "Br 4p": {"electrons_per_atom": 5.0, "centre_eV": -1.64, "lower_mark_eV": -4.6, "upper_mark_eV": -0.4}}, "shares_within_0.3_eV_of_the_valence_band_top_percent": {"C 2p": 42, "O 2p": 29, "Br 4p": 26, "H 1s": 1, "the rest": 2}, "shares_within_0.3_eV_of_the_conduction_band_bottom_percent": {"C 2p": 73, "O 2p": 18, "H 1s": 3, "Br 4p": 3, "the rest": 4}, "shares_of_the_highest_filled_state_percent": {"C 2p": 55, "Br 4p": 33, "O 2p": 11, "H 1s": 1, "the rest": 1}, "shares_of_the_lowest_empty_state_percent": {"C 2p": 72, "O 2p": 17, "H 1s": 4, "Br 4p": 3, "the rest": 5}}, "structure": {"cell": {"a": 3.966, "b": 9.498, "c": 21.813}, "sites": [["C", "4a", 0.0109, 0.073, 0.3388], ["C", "4a", 0.0559, 0.4333, 0.1447], ["C", "4a", 0.0832, 0.6819, 0.1214], ["C", "4a", 0.1802, 0.1116, 0.2806], ["C", "4a", 0.2135, 0.4028, 0.0895], ["C", "4a", 0.2131, 0.0086, 0.7399], ["C", "4a", 0.198, 0.4871, 0.5509], ["C", "4a", 0.2409, 0.6527, 0.0663], ["H", "4a", 0.0108, 0.8465, 0.3254], ["H", "4a", 0.0285, 0.7899, 0.134], ["H", "4a", 0.0325, 0.0775, 0.7626], ["H", "4a", 0.0719, 0.9269, 0.2264], ["H", "4a", 0.1858, 0.2627, 0.5358], ["H", "4a", 0.2652, 0.295, 0.0765], ["O", "4a", 0.2295, 0.2342, 0.2669], ["Br", "4a", 0.0015, 0.9453, 0.6645], ["Br", "4a", -0.0055, 0.5278, 0.4743]], "relaxed_in": "r²SCAN+rVV10", "starting_structure": "a measured one from the Crystallography Open Database"}, "ground_state": {"method": "r²SCAN+rVV10", "program": "our DFT code", "energy_above_hull_meV_per_atom": 216, "magnetic_order": "none"}, "run_times": {"this_property": ["Our DFT code, r²SCAN+rVV10 single point with density of states (68 atoms, 63 k-points, 252-point k-mesh for the density of states): 3.5 min on 16 vCPUs (AMD EPYC)."]}}